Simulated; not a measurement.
{"formula": "Tl3Sc2CrS6", "space_group": "C2/m", "property": "band gap", "method": {"name": "HSE06, without phonons or spin–orbit coupling, but for the values that name the coupling", "program": "dft", "known_error": "In our tests on 44 magnetic insulators of 3d metals, HSE06 missed the measured gap, mostly an edge of absorption, by 0.7 eV on average, and was usually too wide."}, "notes": ["Whether the gap is direct is judged in the zone of the magnetic cell, which is twice as large as the crystal's primitive cell and folds its bands.", "HSE06 can open a false gap in a magnetic chalcogenide, pnictide or intermetallic compound of V, Cr, Fe, Co or Ni that is really a metal, or make a real gap far too wide: in one of our tests three times the measured one.", "That is with the moments along c, and is only an estimate, since a magnet's band edges may be other states in the two methods.", "The remaining notes are on the crystal's structure and ground state.", "r²SCAN can choose the wrong magnetic order, or give one to a crystal that really has none."], "structure": {"cell": {"a": 6.457, "b": 11.186, "c": 7.754, "beta": 106.09}, "sites": [["Tl", "2a", 0, 0, 0], ["Tl", "4g", 0, 0.3289, 0], ["Sc", "4h", 0, 0.1667, 0.5], ["Cr", "2d", 0, 0.5, 0.5], ["S", "4i", 0.2438, 0, 0.6876], ["S", "8j", 0.2202, 0.3409, 0.6827]], "relaxed_in": "r²SCAN", "starting_structure": "a calculated one from the Alexandria database"}, "values": {"band_gap_eV": 1.04, "gap_type": "direct", "least_direct_gap_eV": 1.04, "band_gap_with_spin_orbit_eV": 0.94}, "ground_state": {"method": "r²SCAN", "program": "dft", "energy_above_hull_meV_per_atom": 28, "band_gap_eV": 0.78, "band_gap_with_spin_orbit_eV": 0.69, "magnetic_order": "antiferromagnetic"}, "notes_on_the_results": {"notes": ["The gap with spin–orbit coupling is HSE06's, less the 0.10 eV that the coupling takes from the gap in r²SCAN on this structure."]}, "run_times": {"this_property": ["HSE06 single point with band energies (24 atoms, 18 k-points, bands at 7 k-points, spin-polarised): 56 s on 16 vCPUs (AMD EPYC).", "HSE06 single point with band energies (24 atoms, 18 k-points, bands at 7 k-points, spin-polarised): 76 s on 32 vCPUs (Intel Xeon).", "PBEsol+U single point, 6 runs (24 atoms, 9 k-points, spin-polarised): 11 to 35 s each on 4 vCPUs (Intel Xeon), summing to 2.3 min.", "PBEsol+U search for the lowest filling of the orbitals (24 atoms, 9 k-points, spin-polarised, light settings): 19 s on 4 vCPUs (Intel Xeon).", "Together these used 66 vCPU-minutes."]}}